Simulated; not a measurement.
{"formula": "Zr3TaZn8", "space_group": "R3m", "property": "magnetic moments under pressure", "method": {"name": "r²SCAN, from cells of slightly less and more volume with the shape and atoms relaxed, at 0 K", "program": "dft", "known_error": "In our tests of r²SCAN on three strongly magnetic metals, the net moment's fall with pressure was within 12% of the measured one in two of them, but three times too small in YFe₂, and in 29 crystals whose d ln m/d ln V was 1 or more, another meta-GGA found no magnetic order in half, and typically differed by a factor of two in the rest."}, "notes": ["The values leave out spin–orbit coupling.", "The remaining notes are on the crystal's structure and ground state.", "r²SCAN can give a metal moments that are too large, or that the real one lacks, and can choose the wrong order."], "structure": {"cell": {"a": 5.153, "c": 25.091}, "sites": [["Zr", "3a", 0, 0, 0], ["Zr", "3a", 0, 0, 0.1256], ["Zr", "3a", 0, 0, 0.5021], ["Ta", "3a", 0, 0, 0.6236], ["Zn", "3a", 0, 0, 0.3127], ["Zn", "3a", 0, 0, 0.8128], ["Zn", "9b", 0.166, 0.834, 0.8981], ["Zn", "9b", 0.1683, 0.8317, 0.3942]], "relaxed_in": "r²SCAN", "starting_structure": "a calculated one, made by putting other elements into a structure from the Materials Project or the Crystallography Open Database and relaxing it with the learned potential PET-OMat"}, "values": {"log_moment_slope_with_log_volume": 0.7, "hydrostatic_bulk_modulus_GPa": 125}, "ground_state": {"method": "r²SCAN", "program": "dft", "energy_above_hull_meV_per_atom": 27, "magnetic_order": "antiferromagnetic"}, "notes_on_the_results": {"notes": ["With 2% less and more volume (steps of 0.02 in ln V), and the shape and atoms relaxed, in the same magnetic order, the pressure changes by +2.60 and −2.38 GPa, which is a bulk modulus of 125 GPa. Each 1% of volume changes a by 0.33% and c by 0.33%.", "The integral of the spin density's size, which is 0.27 μB per atom, changes by −1.39% when squeezed and by +1.40% when stretched, so d ln m/d ln V is 0.70."]}, "run_times": {"this_property": ["r²SCAN relaxation in a fixed cell, 5 runs (24 atoms, 256 k-points, spin-polarised): from 38 s (1 step) to 3.9 min (4 steps) on 16 vCPUs, summing to 11 min."]}}